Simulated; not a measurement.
{"formula": "C6H3CsN2O6", "space_group": "P-1", "property": "band gap", "method": {"name": "HSE06, without phonons or spin–orbit coupling, but for the values that name the coupling", "program": "dft", "known_error": "In our tests on 150 semiconductors to which it gave 1 to 4 eV, HSE06 missed the measured gap by 0.3 eV on average, and was up to about 1 eV too narrow in ionic ones."}, "notes": ["Coordinates of k are in the reciprocal axes of the conventional cell."], "caution": "The crystal's structure or ground state is in some doubt; see the notes after the results.", "values": {"band_gap_eV": 2.31, "gap_type": "indirect", "valence_top_at": "zone-boundary point k = (−0.5, 0.5, 0.5)", "conduction_bottom_at": "zone-boundary point k = (0.5, 0, 0)", "least_direct_gap_eV": 2.42, "least_direct_gap_at": "zone-boundary point k = (0.5, 0, 0)", "band_gap_with_spin_orbit_eV": 2.31}, "structure": {"cell": {"a": 6.763, "b": 7.523, "c": 9.287, "alpha": 92, "beta": 112.87, "gamma": 106.3}, "sites": [["Cs", "2i", 0.2164, 0.1225, 0.4013], ["C", "2i", 0.2116, 0.3797, 0.7914], ["C", "2i", 0.2149, 0.3481, 0.9434], ["C", "2i", 0.2427, 0.5756, 0.7654], ["C", "2i", 0.2527, 0.4861, 0.0599], ["C", "2i", 0.2708, 0.7133, 0.88], ["C", "2i", 0.2783, 0.6741, 0.0265], ["O", "2i", 0.1864, 0.2478, 0.6937], ["O", "2i", 0.2623, 0.4429, 0.2003], ["O", "2i", 0.2646, 0.8011, 0.6063], ["O", "2i", 0.2621, 0.5274, 0.525], ["O", "2i", 0.3039, 0.9762, 0.1009], ["O", "2i", 0.3341, 0.7899, 0.2756], ["N", "2i", 0.2554, 0.6367, 0.6243], ["N", "2i", 0.308, 0.8206, 0.1378], ["H", "2i", 0.1955, 0.2062, 0.9685], ["H", "2i", 0.2925, 0.5614, 0.2674], ["H", "2i", 0.2961, 0.8563, 0.8583]], "relaxed_in": "r²SCAN+rVV10", "starting_structure": "a measured one from the Crystallography Open Database"}, "ground_state": {"method": "r²SCAN+rVV10", "program": "dft", "energy_above_hull_meV_per_atom": 514, "band_gap_eV": 1.62, "magnetic_order": "none"}, "notes_on_the_results": {"notes": ["Spin–orbit coupling doesn't change the gap in r²SCAN on this structure, and so is taken not to change HSE06's.", "The remaining notes are on the crystal's structure and ground state.", "Its volume ends 6% smaller than in the measured structure from which it began."]}, "run_times": {"this_property": ["HSE06 single point with band energies (36 atoms, 24 k-points, bands at 4 k-points): 38 s on 16 vCPUs (AMD EPYC).", "r²SCAN single point, 2 runs (36 atoms): 8 s (24 k-points) and 17 s (100 k-points) on 16 vCPUs (AMD EPYC).", "r²SCAN single point with band energies, 2 runs (36 atoms, 24 k-points): 15 s (bands at 44 k-points) and 18 s (bands at 94 k-points) on 16 vCPUs (AMD EPYC).", "r²SCAN+SOC single point with band energies (36 atoms, 24 k-points, with a search for the band edges over many further k-points): 24 s on 16 vCPUs (AMD EPYC).", "Together these used 32 vCPU-minutes.", "Of these, the runs added for a study of the band edges with spin–orbit coupling (methods run: r²SCAN, r²SCAN+SOC) used 22 vCPU-minutes.", "A calculation may also rest on runs that weren't added for it."]}}